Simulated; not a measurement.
{"formula": "GeSi", "space_group": "F-43m", "property": "point defect", "of": {"defect": "Cr on Si's site"}, "method": {"name": "r²SCAN supercell at one k-point, searched from several starting structures in PBEsol, corrected for its size, and set against HSE06's band edges, with the energies of the states that are stable or nearly so from a larger supercell of 128 atoms", "program": "VASP 6.6.1, with our DFT code for the band edges and the permittivity, and pydefect 0.10.1 for the correction", "known_error": "Twenty-nine levels of Ti to Cu, nearly all in tetrahedral semiconductors, were 0.2 eV from measured ones on average, but both in gaps of over 3.5 eV were 0.8 too high; formation energies were 0.5 eV off for Schottky and Frenkel pairs, nearly all in halides, and a like calculation of neutral oxygen vacancies was 0.8 eV off; those tests had no larger supercell. This method failed a later check on 3d metals on a host atom's site, though it would have passed without the cases in Ge. It missed 8 of 35 measured levels, and we allowed at most a fifth. With each missed one put at a band edge, it was off by 19% of the gap on average, and a guess of mid-gap by 23%. That leaves out 10 more, which it hadn't been run for. Of the 19 in hosts other than Ge it missed 1, and was off by 10%, against that guess's 24%."}, "notes": ["Only the nearest neighbours are listed, so longer bonds may be left out."], "caution": "Some of these results are doubtful; see the notes after them.", "structure": {"cell": {"a": 5.545}, "sites": [["Ge", "4a", 0, 0, 0], ["Si", "4c", 0.25, 0.25, 0.25]], "relaxed_in": "r²SCAN", "starting_structure": "a calculated one from the Materials Project"}, "values": {"host_band_gap_eV": 1.1, "stable_charges": [0, -1], "further_charges_may_be_stable": true, "transition_levels": [{"charges": "0/-1", "above_valence_band_eV": 0.69, "below_conduction_band_eV": 0.41}], "formation_energy_with_fermi_level_at_valence_band_top_eV": {"0": 2.72, "-1": 3.41, "-2": 4.72}, "formation_energy_with_fermi_level_in_mid_gap_eV": 2.72, "growth_for_these_energies": {"favours_the_defect": "most", "chemical_potentials_from_elements_at_0_K_eV": {"Cr": -0.8, "Si": 0.0}, "in_equilibrium_with": ["the phases into which the crystal would decompose, in its place", "elemental Si", "solid CrSi₂ from the Materials Project"]}, "unpaired_electrons": {"0": 2, "-1": 3}, "capture_of_a_carrier": {"charge_before": -1, "captures": "hole", "zero_phonon_line_eV": 0.69, "relaxation_energy_eV": 0.13, "mean_phonon_energy_meV": 27, "huang_rhys_factor": 4.6, "classical_barrier_to_nonradiative_capture_eV": 0.63, "emission_peak_if_radiative_eV": 0.56, "emission_width_at_300_K_eV": 0.2}}, "ground_state": {"method": "r²SCAN", "program": "our DFT code", "energy_above_hull_meV_per_atom": 13, "magnetic_order": "none"}, "notes_on_the_results": {"notes": ["Charges from +2 to −2 were calculated, in a supercell of 54 atoms whose images lie 11.8 Å apart. There, at one mean-value k-point, away from Γ, VASP relaxed 28 defect structures with PBEsol, and then, with r²SCAN, the best at each charge that the defect held. A relaxation stops, often at its first step in the second functional, once it is predicted to gain under 4 meV more in the first or 8 meV in the second, and that gain is counted. One that runs out of steps may have up to 50 meV left. The size correction (after Kumagai and Oba) uses a static permittivity of 13.0.", "Aligned by the mean electrostatic potential, HSE06's valence-band top lies 0.20 eV below r²SCAN's, and its conduction-band bottom 0.13 eV above r²SCAN's, whose gap is 0.78 eV with the supercell's settings. Unless it is said below, a deep level stays put while those edges move, so its depth changes by that edge's shift.", "With r²SCAN, VASP also relaxed the states that are stable or nearly so in a larger supercell, of 128 atoms whose images lie 15.7 Å apart, and corrected them likewise. That changed their energies by +0.01 eV at 0, +0.05 eV at −1 and +0.03 eV at −2. The results include those changes, while the structures, the relaxation that follows a capture and any other state's energy are the first cell's. Counting from the valence-band top, the first cell alone gave (0/−1) at 0.64 eV.", "At a charge of 0, with two unpaired electrons and 80% of the atoms' spin on one Cr, it has 4 Ge at 2.44 Å, where Si had 4 Ge at 2.40 Å. At a charge of −1, with three unpaired electrons and 85% of the atoms' spin on one Cr, it has 4 Ge at 2.43 Å, where Si had 4 Ge at 2.40 Å.", "These energies put the crystal 13 meV per atom above its competing phases of other formulas, which is within the functional's error, so it is taken as level with them, which narrows the chemical potentials' range or fixes them.", "At a charge of −1 the defect can capture a hole from the valence-band top, which frees 0.69 eV. The atoms then move, by 2.6 amu^½ Å in mass-weighted distance, and give 0.13 eV to phonons, so the emission peaks at 0.56 eV. By the forces that set off that motion, the phonons' mean energy is 27 meV, and so the Huang–Rhys factor is 4.6. That makes the band 0.14 eV wide at half its height in the cold, and 0.20 eV at 300 K. The two states' parabolas cross 0.63 eV up, which is the classical barrier to capture without light. Any error in HSE06's gap passes into these energies. Stiff modes rule the phonons' mean energy, so the Huang–Rhys factor is a lower bound. This isn't the light of a transition within Cr's own d or f shells, which wasn't calculated. In our tests in GaN, this method's emission peaks were 0.15 to 0.9 eV too low.", "Where Cr has a partly filled d or f shell, its levels are less sure, since r²SCAN misplaces such a shell. At a charge of +1 a state with three unpaired electrons lay lowest in PBEsol, but had some of its charge in a band. So the one that was kept, with five unpaired electrons, may be an excited state, and that charge more stable than it seems.", "These numbers aren't settled, and are only for information. With the Fermi level at the valence-band top, the formation energy came out at 5.41 eV at a charge of +2.", "With the Fermi level at the valence-band top, the formation energy is 3.74 eV at a charge of +1. By these runs that charge is never stable, and in a larger cell the defect may not keep it.", "Another form of this crystal is 5 meV per atom lower, so this one may be unstable to a distortion that this supercell can't hold.", "The functionals r²SCAN, HSE06 and DD-RSH-CAM agree that this defect can turn negative (an acceptor level), and that it is stable at a charge of 0 and −1. A level counts here however deep it is, and needn't dope the crystal. Further charges may be stable in each. The one level that can be compared is (0/−1): r²SCAN, HSE06 and DD-RSH-CAM put it 63%, 60% and 62% of the way up their gaps, and differ by 3% of the gap. These results aren't independent: each hybrid starts from r²SCAN's structures and spins and tries no other charge, and r²SCAN takes HSE06's band edges.", "Across a series of dopants on Si's site in this crystal, r²SCAN, HSE06 and DD-RSH-CAM mostly agree on the trend of the levels that all three give as values. Among 7 dopants, 18 pairs of those levels have the same charges and lie at least 5% of the gap apart in some functional, and all three put 15 of these pairs in the same order. That leaves out any level that one of them doesn't settle, on which they may agree less. On whether a dopant can turn positive, negative, both or neither anywhere in the gap, they agree for 11 of the 14 whose stable charges all three give.", "The remaining notes are on the crystal's structure and ground state.", "At its size, the gap in r²SCAN is typically 20 to 40% too narrow, by our tests, and can be under half the real one."]}, "run_times": {"this_property": ["Our DFT code, r²SCAN single point (2 atoms, 6×6×6 k-mesh): 2 s on 4 vCPUs (AMD EPYC 9R05).", "Our DFT code, HSE06 single point with band energies (2 atoms, 7×7×7 k-mesh, bands at 3 k-points): 6 s on 16 vCPUs (AMD EPYC).", "Our DFT code, r²SCAN single point with band energies (2 atoms, 432 k-points, bands at 4 k-points): 3 s on 4 vCPUs (Intel Xeon 6975P-C).", "Our DFT code, r²SCAN DFPT Γ-point phonons, permittivity and Born charges with their ground state (2 atoms, 7×7×7 k-mesh, 10×10×10 k-mesh for the density and further k-points of its own for the field's response): 12 s on 4 vCPUs (Intel Xeon 6975P-C).", "pydefect, finite-size charge corrections, 31 runs: 2 to 3 s each on 4 vCPUs (AMD EPYC), summing to 65 s.", "Its runs, timed or not, include those on the perfect crystal, and any on an element, but not those behind its hull of competing phases."]}}